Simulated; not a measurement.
{"formula": "NiPSe3", "space_group": "C2/m", "property": "surface energy and band edges", "of": {"face": "(1 3 0)", "termination": "2 Se, with Se at 0.15 Å beneath it as cut"}, "method": {"name": "r²SCAN+rVV10 on a slab, with HSE06 for the band edges that are marked so", "program": "dft", "known_error": "Magnets with a gap are untested, and on ten faces of other crystals ionisation energies were on average 0.8 eV too low in r²SCAN and 0.4 eV off in HSE06, and up to 1.7 and 1.1 too low."}, "notes": ["Those differ slightly, which adds to the error of any difference between the runs, and can by itself fail a check.", "The slab was started in the crystal's magnetic order, and no other was tried at the face.", "The band edges are the crystal's own, and leave out the face's states in the gap.", "Layers, chains or molecules can stay where the learned potential left them, with forces under the limit, so the outer atoms' moves are unsure.", "The moments are sizes, for each element's outermost atoms, however deep those lie. Each is within a sphere whose radius is about 0.4 of its atom's shortest bond, so a change in that bond at the face changes the value by that alone.", "The cut breaks 5.6 Ni–Se (2.55 Å) and 2.8 P–Se (2.20 Å) bonds per nm², for the two new faces together.", "The slab's atoms weren't shaken in DFT, so any distortion that orders the orbitals at the face may have been missed. In our tests with a U on six faces whose ions have a choice of orbitals, shaking lowered two surface energies, by 12 and 23%.", "The slab is bare and stoichiometric. A learned potential (PET-OMat) chose its cut and starting positions, from which r²SCAN+rVV10 relaxed it, with its middle held. A reconstruction may have been missed.", "The remaining notes are on the crystal's structure and ground state.", "Without a U, the gap in r²SCAN+rVV10 of a compound with moments on an open d shell can be several times too narrow.", "r²SCAN+rVV10 can choose the wrong magnetic order, or give one to a crystal that really has none."], "values": {"surface_energy_J_per_m2": 0.57, "ionisation_energy_eV": 5.84, "electron_affinity_eV": 4.62, "ionisation_energy_hse06_eV": 6.21, "electron_affinity_hse06_eV": 3.8, "gap_at_face_eV": 0.45, "filled_surface_states_above_valence_top_eV": 0.17, "empty_surface_states_below_conduction_bottom_eV": 0.61, "tensile_surface_stress_averaged_over_directions_N_per_m": 1.1, "outer_atoms_move_out_from_slab_middle_A": {"Se": 0.0}, "moment_within_spheres_of_topmost_atoms_μB": {"Ni": 0.74}, "their_moment_within_spheres_in_the_crystal_μB": {"Ni": 1.32}}, "structure": {"cell": {"a": 6.132, "b": 10.626, "c": 6.886, "beta": 106.75}, "sites": [["Ni", "4g", 0, 0.167, 0], ["P", "4i", 0.4456, 0, 0.8339], ["Se", "4i", 0.2284, 0, 0.2412], ["Se", "8j", 0.2465, 0.175, 0.7594]], "relaxed_in": "r²SCAN+rVV10", "starting_structure": "a calculated one from the Materials Project", "slab": {"atoms": 120, "thickness_A": 18.2, "surface_cell": {"a": 6.89, "b": 20.63, "gamma": 94.4}}}, "ground_state": {"method": "r²SCAN+rVV10", "program": "dft", "energy_above_hull_meV_per_atom": 0, "magnetic_order": "antiferromagnetic"}, "run_times": {"this_property": ["The learned potential PET-OMat, first guess at the structure, which DFT may not use (20 atoms): 15 s on 4 vCPUs (AMD EPYC).", "The learned potential PET-OMat, screening and relaxations of candidate slabs, 5 runs: from 9 s (at most 96 atoms) to 5.5 min (at most 96 atoms, 13 faces) on 16 vCPUs (AMD EPYC), summing to 13 min.", "r²SCAN+rVV10 relaxation in a fixed cell, 7 runs (spin-polarised, cell with vacuum): from 32 s (40 atoms, 6 k-points, 4 steps) to 21 min (120 atoms, 8 k-points, 12 steps) on 16 vCPUs (AMD EPYC), summing to 47 min.", "r²SCAN+rVV10 single point, 9 runs (spin-polarised): from 13 s (20 atoms, 32 k-points) to 7.8 min (100 atoms, 24 k-points, cell with vacuum) on 16 vCPUs (AMD EPYC), summing to 19 min.", "r²SCAN+rVV10 single point (140 atoms, 24 k-points, spin-polarised, cell with vacuum): 7.8 min on 32 vCPUs (AMD EPYC).", "r²SCAN+rVV10 single point with band energies, 3 runs (spin-polarised): from 14 s (20 atoms, 18 k-points, bands at 1 k-point) to 7.9 min (120 atoms, 10 k-points, bands at 11 k-points, cell with vacuum) on 16 vCPUs (AMD EPYC), summing to 11 min.", "r²SCAN+rVV10 single point with band energies (140 atoms, 24 k-points, bands at 14 k-points, spin-polarised, cell with vacuum): 8.5 min on 32 vCPUs (AMD EPYC).", "HSE06 single point with band energies (20 atoms, 18 k-points, bands at 6 k-points, spin-polarised): 60 s on 16 vCPUs (AMD EPYC 9R45).", "HSE06 single point (40 atoms, 4 k-points, spin-polarised, cell with vacuum): 78 min on 16 vCPUs (AMD EPYC).", "HSE06 single point (80 atoms, 3 k-points, spin-polarised, cell with vacuum): 1.7 h on 32 vCPUs (AMD EPYC).", "r²SCAN+rVV10 single point (20 atoms, 600 k-points, spin-polarised): 1.8 h on 16 vCPUs (AMD EPYC).", "HSE06 single point, with its SCF unconverged (80 atoms, 3 k-points, spin-polarised, cell with vacuum): 23 min on 32 vCPUs (AMD EPYC).", "Together these used 151 vCPU-hours.", "These runs were for 3 cuts of its faces together."]}}